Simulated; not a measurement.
{"formula": "Zn3V2O8", "space_group": "Cmce", "property": "pair of antisites", "of": {"defect": "V and Zn on each other's sites", "charge": 0}, "method": {"name": "r²SCAN supercell, relaxed in a fixed cell", "program": "dft", "known_error": "It wasn't checked against measurement; in seven tests a larger cell changed it by up to 0.34 eV, and may change it by more where the two atoms aren't neighbours or leave their sites."}, "notes": ["Two nearby atoms of unlike elements, from among V and Zn, were exchanged in a supercell of 78 atoms that repeats every 10.2 Å, and all atoms were relaxed in the fixed cell.", "Only the neutral defect was calculated, though in a crystal with a gap a charged one may cost less.", "An element's sites are numbered in the order in which the structure lists them.", "The remaining notes are on the crystal's structure and ground state.", "In our tests on thirteen oxides of pentavalent V, the gap in r²SCAN was from 13% narrower than the measured one to 30% wider, and more often wider."], "values": {"energy_to_exchange_two_nearby_atoms_eV": 3.25}, "structure": {"cell": {"a": 6.052, "b": 11.54, "c": 8.243}, "sites": [["Zn", "4a", 0, 0, 0], ["Zn", "8e", 0.25, 0.1361, 0.25], ["V", "8f", 0, 0.1223, 0.6202], ["O", "8f", 0, 0.0005, 0.7547], ["O", "8f", 0, 0.2501, 0.2277], ["O", "16g", 0.2284, 0.1183, 0.5011]], "relaxed_in": "r²SCAN", "starting_structure": "a calculated one from the Materials Project"}, "ground_state": {"method": "r²SCAN", "program": "dft", "energy_above_hull_meV_per_atom": 0, "magnetic_order": "none"}, "notes_on_the_results": {"notes": ["The cheapest pair is V–Zn2 (3.41 Å), whose exchange takes 3.25 eV.", "The mean distance to the atoms that were nearest to each site goes from 1.72 to 1.97 Å with Zn on V's site and from 2.09 to 1.91 Å with V on Zn2's site. The only distance that shortens by 0.4 Å or more, to under 3.6 Å, is O–V, from 2.08 to 1.64 Å.", "The crystal's gap in r²SCAN is 3.06 eV, and the swap leaves 4.0 electrons in it, about 0.4 eV above the valence band, and 4.0 electrons in it, about 0.9 eV above the valence band, and 2.0 empty states in it, about 1.5 eV above the valence band, and 4.0 empty states in it, about 2.2 eV above the valence band. Further empty levels lie down to about 0.1 eV under the conduction band, and further filled levels lie up to about 0.3 eV above the valence band.", "A learned potential (PET-OMat) gave DFT its first guesses, and found no other low minimum by pushing the atoms around this pair, leaving aside any in which it goes back. Also relaxed: V–Zn2 (3.35 Å), 0.06 eV higher; V–Zn1 (3.48 Å), 0.12 eV higher; V–Zn2 (3.51 Å), 0.92 eV higher; V–Zn1 (3.43 Å), 1.07 eV higher."]}, "run_times": {"this_property": ["The learned potential PET-OMat, relaxations of a supercell with an antisite pair (78 atoms, 5 defect positions): 2.3 min on 16 vCPUs (AMD EPYC).", "r²SCAN relaxation in a fixed cell, 6 runs (78 atoms, 9 k-points): from 3.0 min (5 steps) to 8.7 min (11 steps) on 16 vCPUs, summing to 31 min.", "r²SCAN single point, 14 runs: from 19 s (26 atoms, 72 k-points) to 4.5 min (78 atoms, 9 k-points, spin-polarised) on 16 vCPUs, summing to 27 min.", "r²SCAN single point (26 atoms, 3×3×3 k-mesh): 5 s on 4 vCPUs (AMD EPYC).", "Together these used 16 vCPU-hours.", "Its runs, timed or not, include those on the perfect crystal."]}}